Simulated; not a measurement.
{"formula": "BaFeF4", "space_group": "Cmc2_1", "property": "relaxed structure and ground state", "method": {"name": "r²SCAN+D3", "program": "dft", "in_general": "The crystal is relaxed with density functional theory in a plane-wave PAW code, using r²SCAN+D3, with spin. That is r²SCAN, a meta-GGA functional, with the D3(BJ) correction for dispersion forces. DFT starts from a learned potential's guess (PET-MAD or PET-OMat) where that lies near the starting structure, and from the starting structure too where the guess goes far. A few collinear magnetic orders are tried wherever a moment survives, and the relaxation keeps the starting symmetry unless such an order lowers it. All this is at 0 K, for perfectly ordered crystals, without zero-point energy, spin–orbit coupling or a Hubbard U. D3 adds an attraction between pairs of atoms, whose strength goes by their elements and their numbers of neighbours. It is used with Becke–Johnson damping and without its three-body term. D4 has one, but its pair terms differ too, since they depend on charges and have other fitted numbers. In the binding between layers, chains or molecules, that difference outweighed the triples in about half of 38 crystals that we compared. For some elements the pairs' strength can change abruptly with the number of neighbours, which put steps of up to 75 meV per atom in the energies of their measured crystals as we scaled the cells. Such steps turned up with Cr, Mn, Fe, Co, Ni, Ge, Mo, Tc, Ru, Pd, In, Sn, W, Re, Tl and Pb, though seldom with some of them."}, "notes": ["The dispersion term of r²SCAN+D3 can change abruptly with an atom's number of neighbours. As we scaled measured crystals' cells, this put steps of up to 43 meV per atom in the energies of some with Fe. We didn't check this crystal or its elements' references for such a step. One could make its cell and energy wrong."], "values": {"volume_Å3_per_atom": 14.95, "density_g_per_cm3": 4.98, "formation_energy_eV_per_atom": -3.304, "band_gap_eV": 1.4, "least_direct_gap_eV": 1.4, "magnetic_order": "antiferromagnetic", "net_spin_moment_μB_per_formula_unit": 0.0, "largest_atomic_spin_moment_μB": 3.36}, "structure": {"cell": {"a": 4.298, "b": 14.761, "c": 5.654}, "sites": [["Ba", "4a", 0, 0.1488, 0], ["Fe", "4a", 0, 0.4113, 0.0311], ["F", "4a", 0, 0.0823, 0.5309], ["F", "4a", 0, 0.3022, 0.2377], ["F", "4a", 0, 0.3227, 0.76], ["F", "4a", 0, 0.4687, 0.3844]], "relaxed_in": "r²SCAN+D3", "starting_structure": "a measured one from the Crystallography Open Database", "before_relaxation": {"space_group": "Cmc2_1", "cell": {"a": 4.24, "b": 14.873, "c": 5.834}, "sites": [["Ba", "4a", 0, 0.1508, 0], ["Fe", "4a", 0, 0.4135, 0.0412], ["F", "4a", 0, 0.0799, 0.5474], ["F", "4a", 0, 0.3011, 0.239], ["F", "4a", 0, 0.331, 0.7636], ["F", "4a", 0, 0.4689, 0.3755]]}}, "measured": ["Measured at an unlisted temperature: a = 4.240 Å, b = 14.873 Å and c = 5.834 Å (Averdunk and Hoppe, Zeitschrift für anorganische und allgemeine Chemie 559, 111, 1988; COD 1539611). The relaxed volume is 2.5% smaller. In the measured cell, the relaxed fractional coordinates put every atom within 0.13 Å of its measured place."], "notes_on_the_results": {"notes": ["Relaxed BaFeF₄: space group Cmc2_1, 12 atoms in the primitive cell, 14.95 Å³ per atom, 4.98 g/cm³", "Neighbours: Ba has 11 F at 2.63 to 3.42 Å [2 more F at 4.05 Å]. Fe has 6 F at 1.96 to 2.17 Å [FeF₆ octahedron, uneven bonds, angles 77 to 105°]. F1 has 2 Fe at 2.15 Å (175° apart) and 3 Ba (1 at 2.83, 1 at 3.16 and 1 at 3.42 Å). F2 has 1 Fe at 1.99 Å and 3 Ba (1 at 2.63 and 2 at 2.71 Å). F3 has 1 Fe at 2.01 Å and 3 Ba (2 at 2.64 and 1 at 2.90 Å). F4 has 2 Fe at 1.96 and 2.17 Å (138° apart) and 2 Ba at 2.84 Å. The shortest Ba–Fe distance is 3.53 Å and Fe–Fe 3.85 Å.", "Formation energy: −3.304 eV per atom, from bcc Ba (space group Im-3m), ferromagnetic bcc Fe (space group Im-3m) and F₂ molecules.", "Magnetism: antiferromagnetic, with no net moment. Spins are opposed in all of the Fe–Fe pairs at 3.85 Å and in all at 4.30 Å. The spins form alternating (112) layers, 2.3 Å apart. The pairs that F bridges at over 140° are Fe–F–Fe at 4.30 Å (175°), all opposed. The moments within atomic spheres, whose radii are about 0.4 of each atom's shortest bond and so grow with it, are Fe ±3.36, F2 ±0.05, F3 ±0.04 μB.", "This is the lowest state found from nine collinear starts. On the structure relaxed from parallel spins, rougher runs with fewer k-points give the states these energies in meV per Fe, by the share of Fe–Fe pairs that are opposed: this order (all at 3.85 Å, all at 4.30 Å and half at 5.94 Å), −32; half at 3.85 Å, all at 4.30 Å and half at 5.94 Å, −27; none at 3.85 Å, all at 4.30 Å and half at 5.94 Å, −21; all at 3.85 Å, none at 4.30 Å and none at 5.94 Å, −11.9; parallel, 0. With the full k-points, and relaxed only where that promised a gain, this state lies 32 meV per Fe below parallel spins. This order promised next to none, so its structure is the one to which the parallel start relaxed. The list leaves out further states, from −11.8 up.", "Band gap (r²SCAN+D3): 1.40 eV, direct. That is in the zone of the magnetic cell, which is twice as large as the crystal's primitive cell and folds its bands."]}, "run_times": {"this_calculation": ["r²SCAN+D3 single point, 12 runs: from 5 s (12 atoms, 36 k-points, light settings) to 71 s (12 atoms, 216 k-points, spin-polarised) on 4 vCPUs (AMD EPYC), summing to 4.2 min.", "r²SCAN+D3 single point, 2 runs (24 atoms, spin-polarised): 12 s (18 k-points, light settings) and 39 s (120 k-points) on 16 vCPUs (AMD EPYC).", "r²SCAN+D3 relaxation (12 atoms, 135 k-points, spin-polarised, 8 steps): 12 s on 16 vCPUs (AMD EPYC).", "r²SCAN+D3 single point with band energies, 2 runs (24 atoms, 120 k-points, spin-polarised): 38 s (bands at 24 k-points) and 72 s (bands at 86 k-points) on 16 vCPUs (AMD EPYC).", "s-dftd3, D3 dispersion energies at several volumes (12 atoms): 1 s on 4 vCPUs (Intel Xeon).", "Together these used 63 vCPU-minutes."]}}